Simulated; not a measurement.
{"formula": "CeMoO4Cl", "space_group": "Pc", "property": "a calculation that gave no result", "of": "the gap in a hybrid made for molecules, with unscreened exchange at long range", "method": {"name": "a long-range corrected hybrid, starting from the crystal as relaxed in r²SCAN+U (U = 1 eV on Ce and 2.7 eV on Mo)", "program": "dft", "settings": {"hybrid": "CAM-B3LYP"}, "in_general": "CAM-B3LYP (Yanai et al., 2004) and LC-ωPBE (Vydrov and Scuseria, 2006) lack a crystal's screening. Spin–orbit coupling and zero-point motion are left out. Allowing for those, in our tests CAM-B3LYP's gaps were 1 to 3 eV too wide in semiconductors and main-group oxides, and LC-ωPBE's 4 to 5, reaching 5 and 7 with partly filled d shells. CAM-B3LYP was within about 1 eV in alkali halides and alkaline-earth fluorides. The DFT code gives the levels and the moments. Our own scripts find the band edges, taking levels between the k-mesh's points from a like hybrid of shorter range."}, "notes": ["Its times may leave out other runs that it had begun."], "structure": {"cell": {"a": 9.585, "b": 5.846, "c": 7.906, "beta": 90.02}, "sites": [["Ce", "2a", 0, 0.053, 0], ["Ce", "2a", 0.419, 0.4463, 0.2489], ["Mo", "2a", 0.5666, 0.0019, 0.0325], ["Mo", "2a", 0.8526, 0.494, 0.7816], ["O", "2a", 0.4745, 0.2686, 0.5256], ["O", "2a", 0.4811, 0.2619, 0.9672], ["O", "2a", 0.5534, 0.0662, 0.2518], ["O", "2a", 0.6733, 0.5079, 0.2438], ["O", "2a", 0.7459, 0.016, 0.4973], ["O", "2a", 0.8649, 0.4318, 0.0013], ["O", "2a", 0.9391, 0.2311, 0.2757], ["O", "2a", 0.9441, 0.2388, 0.7177], ["Cl", "2a", 0.1876, 0.4852, 0.9961], ["Cl", "2a", 0.2316, 0.0113, 0.2487]], "relaxed_in": "r²SCAN+U (U = 1 eV on Ce and 2.7 eV on Mo)", "starting_structure": "a measured one from the Crystallography Open Database"}, "notes_on_the_results": {"notes": ["The electrons did not reach self-consistency."]}, "run_times": {"this_calculation": ["CAM-B3LYP single point, with its SCF unconverged, 3 runs (28 atoms, 18 k-points, spin-polarised): 5.2 min to 11 h each on 16 vCPUs (AMD EPYC), summing to 17 h.", "PBEsol+U single point, 2 runs (28 atoms, 8 k-points, spin-polarised): 49 s to 9.9 min each on 4 vCPUs (Intel Xeon).", "PBEsol+U search for the lowest filling of the orbitals (28 atoms, 8 k-points, spin-polarised, light settings): 2.3 min on 4 vCPUs (Intel Xeon).", "The DFT code, double-range-separated hybrid single point with band energies, with its SCF unconverged, 2 runs (28 atoms, 18 k-points, bands at 6 k-points, spin-polarised): 5.1 to 9.3 min each on 16 vCPUs (AMD EPYC).", "Together these used 275 vCPU-hours."]}}